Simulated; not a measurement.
{"formula": "TiTeSe", "space_group": "P2/m", "property": "orbital make-up of the electronic states", "method": {"name": "r²SCAN+rVV10, with Löwdin's projections of the states", "program": "our DFT code", "known_error": "In our tests on 61 crystals, our DFT code and VASP agreed within 0.05 eV on a centre and 1 point on a share nine times in ten, but another choice of orbitals often changes a share by 10 to 60% of itself, and typically moves a centre by 0.1 eV, or by 0.3 for an early metal's d and 0.7 for a metal's p."}, "notes": ["Our DFT code projects the states on free atoms' orbitals, made orthogonal by Löwdin's method, and our own script averages over energy, so counts and shares are approximate.", "A shell's centre is the mean energy of the middle 80% of its filled states, over all its element's atoms, and its marks are the means around their 10% and 90% points. Its count includes its share of the bonds, so a formally empty shell has one too.", "Energies are from the Fermi level, and states are counted down to −17 eV. A shell may have gaps between its marks, so its centre is a mean and needn't be a level. Weight in a distant band can pull a mark far out, and the centre too.", "Densities of states are of both spins, and are converged to about 5%, except beside narrow peaks and in dips. Those at the Fermi level are averaged over about 0.1 eV, so beside a steep edge they take in its tail.", "The rest of the states lies in shells that aren't named, such as most elements' outer s, or in no orbital, as between the atoms. Most metals' empty p shells aren't projected on, so their neighbours' counts and shares take in part of that weight.", "These states are calculated without spin–orbit coupling, which would split Se 4p and Te 5p."], "values": {"filled_shells": {"Ti 3d": {"electrons_per_atom": 2.7, "centre_eV": -2.66, "lower_mark_eV": null, "upper_mark_eV": -0.9}, "Te 5s": {"electrons_per_atom": 1.8, "centre_eV": -11.18, "lower_mark_eV": -11.7, "upper_mark_eV": -8.1}, "Te 5p": {"electrons_per_atom": 4.3, "centre_eV": -2.71, "lower_mark_eV": -4.7, "upper_mark_eV": -1.0}, "Se 4p": {"electrons_per_atom": 4.5, "centre_eV": -3.19, "lower_mark_eV": -4.8, "upper_mark_eV": -1.4}}, "states_at_the_fermi_level_per_eV_per_atom": 0.3, "mean_states_per_eV_per_atom_in_ranges_from_the_fermi_level": {"−1.5 to 0 eV": 0.43, "−0.3 to 0 eV": 0.22, "0 to 0.3 eV": 0.46, "0 to 1.5 eV": 1.0}, "shares_at_the_fermi_level_percent": {"Ti 3d": 70, "Te 5p": 16, "Se 4p": 10, "Te 5s": 1, "the rest": 4}, "states_at_the_fermi_level_per_eV_per_atom_of_its_element": {"Ti 3d": 0.62, "Te 5s": 0.006, "Te 5p": 0.14, "Se 4p": 0.092}}, "structure": {"cell": {"a": 6.34, "b": 3.62, "c": 6.501, "beta": 92.4}, "sites": [["Ti", "1a", 0, 0, 0], ["Ti", "1e", 0.5, 0.5, 0], ["Te", "2m", 0.3206, 0, 0.7246], ["Se", "2n", 0.1777, 0.5, 0.2244]], "relaxed_in": "r²SCAN+rVV10", "starting_structure": "a calculated one from the Open Quantum Materials Database"}, "ground_state": {"method": "r²SCAN+rVV10", "program": "our DFT code", "energy_above_hull_meV_per_atom": 15, "magnetic_order": "none"}, "notes_on_the_results": {"notes": ["Part of Ti 3d lies far down, among the s bands, which pull its lower mark down to −6.3 eV, so that isn't given as a value.", "Within 1.5 eV of the Fermi level the density of states, per eV and atom and averaged over about 0.1 eV, is highest (2.57) at +1.30 eV. Within 1.5 eV of the Fermi level it is lowest (0.22) at −0.20 eV.", "The remaining notes are on the crystal's structure and ground state.", "The crystal lies 15 meV per atom above another structure of this formula, one from the Materials Project in space group P3m1."]}, "run_times": {"this_property": ["Our DFT code, r²SCAN+rVV10 single point with density of states (6 atoms, 360 k-points, 1,980-point k-mesh for the density of states): 41 s on 16 vCPUs (Intel Xeon)."]}}